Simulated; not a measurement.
{"formula": "YbBrCl2", "space_group": "C2/m", "property": "refractive index and optical absorption", "method": {"name": "r²SCAN+rVV10 by independent particles, moved to HSE06's gap, without excitons, local fields, phonons or spin–orbit coupling", "program": "dft", "known_error": "We have no test on compounds of ytterbium, and in our tests on 54 other crystals with direct gaps over 1.2 eV, it missed the refractive index measured below the gap by 3% on average."}, "notes": ["Spin–orbit coupling, which is left out, splits a partly filled f shell, and may change the gap and this spectrum markedly.", "The onsets share the error of HSE06's gap. We have no test on such magnets, and in our tests on 44 magnetic insulators of 3d metals HSE06 missed the measured gap by 0.7 eV on average.", "Coordinates of k are in the reciprocal axes of the conventional cell.", "The remaining notes are on the crystal's structure and ground state.", "r²SCAN binds trivalent Yb too weakly, by about 0.6 eV for each Yb atom beyond its usual error, and divalent YbCl₂ by 0.4, in our tests against measurement. It also puts Yb's filled 4f levels too high, which narrows the gap of a compound of divalent Yb or closes it.", "Beside the open 4f shell of trivalent Ce, Eu or Yb, the gap in r²SCAN+rVV10 usually opens at the 4f levels, and was 4 to 8 times too narrow in our tests on five oxides.", "r²SCAN+rVV10 can choose the wrong magnetic order, or give one to a crystal that really has none."], "caution": "Some of these results are doubtful; see the notes after them.", "structure": {"cell": {"a": 6.732, "b": 12.005, "c": 6.282, "beta": 109.72}, "sites": [["Yb", "4g", 0, 0.1692, 0], ["Br", "4i", 0.2383, 0, 0.2605], ["Cl", "8j", 0.2481, 0.1787, 0.76]], "relaxed_in": "r²SCAN+rVV10", "starting_structure": "a guess, made by putting other elements into another crystal's structure, and relaxing or resizing it with learned potentials"}, "values": {"refractive_index_at_long_wavelengths": 1.83, "electronic_permittivity": 3.34, "refractive_index_at_589_nm": 1.92, "refractive_index_at_589_nm_by_polarisation": {"at 25° from c": 1.84, "at 45° from a": 1.95, "along b": 1.96}, "birefringence_at_long_wavelengths": 0.087, "birefringence_at_589_nm": 0.13, "abbe_number": 7.9, "onset_of_direct_absorption_at_1_per_μm_eV": 2.97, "onset_above_band_gap_eV": 0.03, "onset_of_direct_absorption_at_10_per_μm_eV": 3.01, "direct_absorption_at_589_nm_per_μm": 0, "efficiency_of_an_ideal_solar_cell_0.5_μm_thick_by_direct_absorption_percent": 4.9}, "ground_state": {"method": "r²SCAN+rVV10", "program": "dft", "energy_above_hull_meV_per_atom": 0, "magnetic_order": "antiferromagnetic"}, "notes_on_the_results": {"notes": ["The shift to HSE06's gap, of 2.40 eV, is probably set by d or f levels. It would then be false for the other transitions, and this spectrum far from the real one.", "Every transition is moved up by 2.40 eV, which makes the least direct gap 2.97 eV, as in HSE06. The band gap in HSE06 is 2.94 eV, and without phonons nothing is absorbed between the two.", "The transition across r²SCAN+rVV10's least direct gap, at a point near k = (0.04, 0, −0.19), is weak: its Kane energy 2|p|²/m is 0.02 eV, as a mean over polarisations. No transition at that point up to 3.0 eV higher has a mean Kane energy of 1 eV. But absorption is strong just above that gap, so the transition across the least direct gap doesn't describe the edge.", "Up to 10 eV, the mean ε₂, smoothed by 0.1 eV, has peaks of 3.4 at 3.2 eV, 0.50 at 5.8 eV and 4.2 at 8.5 eV.", "Sunlight (AM1.5G) offers 2.2 mA/cm² above the band gap of 2.94 eV, of which a film 500 nm thick on a mirror, with no reflection at its front, absorbs 2.0. With only the radiative loss of a perfect absorber with that gap, a film's efficiency would be 4.9%. That is as uncertain as the absorption near the edge.", "The shift exceeds the gap that it corrects, so the strength of the absorption near the edge is uncertain. Where that absorption is strong, the index is uncertain too, even at long wavelengths. In a magnet one shift for all transitions is crude, and those within an ion's own shell, which colour many such crystals, are missing. Local fields would lower the index and the absorption most for light polarised perpendicular to its layers. In our tests on four layered semiconductors, that index less the one within the layers was 0.2 to 0.6 too high, so a large birefringence may be half the real one, and a small one many times too small or of the wrong sign. r²SCAN+rVV10 misplaces the f levels of Yb, so the transitions from or to them are unreliable.", "The remaining notes are on the crystal's structure and ground state.", "Learned potentials relaxed some other structures of this formula and put them higher, and DFT didn't calculate them, so one may still be lower."]}, "run_times": {"this_property": ["HSE06 single point with band energies (8 atoms, 36 k-points, bands at 10 k-points, spin-polarised): 6.3 min on 16 vCPUs (AMD EPYC).", "r²SCAN+rVV10 single point with independent-particle optics, 2 runs (8 atoms, 180 k-points, spin-polarised): 73 s (1 k-point for the optics, 24 empty bands) and 5.1 min (53 empty bands, k·p interpolation between the k-points) on 16 vCPUs (AMD EPYC).", "Together these used 3.4 vCPU-hours."]}}